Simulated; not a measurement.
{"material": "amorphous SiO₂/largely crystalline HfO₂ with an oxide layer of 75% Sr and 25% Te", "family": "dipole layers between amorphous silica and largely crystalline hafnia", "design": {"dopant": "Te", "codopant": "Sr", "share": 75}, "added_cations_1e14_per_cm2": {"Sr": 5.44, "Te": 1.81}, "method": "Learned potentials made this structure. NEP89 quenched the two films, and PET-MAD relaxed them, and then, with every mass set to 25 u, melted the middle of the stack at 5000 K, held it at 3200 K for 4.5 ps, cooled it to 1400 K in 9 ps and then to 100 K, and relaxed it. r²SCAN at 500 eV (PAW, Γ point, dipole correction) then relaxed it for up to 12 steps, towards 0.12 eV/Å. Atoms tagged 0 stayed where the potentials put them, and those tagged 2 moved as one body. The undoped stacks' and crystalline oxides' values were calculated beforehand in the DFT code, with the same PAW files. A threshold shift is the vacuum step of a blank, which is the same stack with a layer of HfO₂, less this stack's.", "check_against_measurements": "This method missed its check: for six elements, differences between mean shifts were 0.32 V off, where 0.25 was allowed and predicting no change gives 0.44. That supports a large change's direction, and not its size. The other quantities are unchecked. Measured with Sr alone, in other stacks: the most negative of five caps of unknown dose (Kirsch et al., Applied Physics Letters, 2008), whose shifts were 0.25 to 0.6 V in size (Sivasubramani et al., VLSI Symposium 2007). No measured shift was compared for Te.", "limits": "There is no silicon channel, gate metal or fixed charge, and the layer was put at the interface by hand. The potentials have no explicit long-range electrostatics. PET-MAD's energies favour large dipoles more than r²SCAN's do, so it probably exaggerates differences between layers. The slab's free faces can set its gap. The melt's height is fixed by an assumed volume for each oxide, which the added thickness mostly repeats.", "note": "This is one small glass. Its step scatters from glass to glass by 0.6 to 1.2 V, depending on the layer, so only the mean of many is a prediction. A state's shares are as the DFT code divides it among the atoms, and another division would give other shares.", "zero_of_the_shifts": "The blank only adds HfO₂ to HfO₂, which should shift nothing, yet its vacuum step lies 0.26 ± 0.05 V from that of the stack with no layer, for an unknown cause. So the zero of these shifts is unsure by about that much, and those from the blank were mostly more negative than the measured ones.", "threshold_shift_of_all_cells_V": {"mean": -1.175, "standard_error": 0.09, "cells": 128, "mean_from_the_stack_with_no_layer": -0.911}, "r2SCAN": {"vacuum_step_hafnia_less_silica_eV": -0.074, "slab_gap_eV": 3.547, "highest_filled_state_shares": {"O": 0.94, "Si": 0.0, "Hf": 0.06, "Sr": 0.0, "Te": 0.0}, "lowest_empty_state_shares": {"O": 0.46, "Si": 0.01, "Hf": 0.06, "Sr": 0.03, "Te": 0.44}, "threshold_shift_V": -0.933, "largest_force_left_eV_per_angstrom": 0.111, "dopants": {"Sr": {"effective_coordination_number": 4.97, "oxygen_bond_angstrom": 2.54, "share_of_its_oxygens_on_Si": 0.56, "share_of_its_oxygens_on_Hf": 0.44}, "Te": {"effective_coordination_number": 3.07, "oxygen_bond_angstrom": 1.899, "share_of_its_oxygens_on_Si": 0.17, "share_of_its_oxygens_on_Hf": 0.67}}, "Si_O_Si_bridges": 43, "oxygens_on_one_Si": 10, "O_O_bonds": 0}, "structure_from_the_learned_potentials": {"cell_angstrom": [10.5, 10.5, 29.0], "elements": "O Si O Si O O O O O O Si O Si O O O O Si O Si O O O Si O O Si O O O O Si Si Si O O Si O Si O O O O O O O Si Si Si O Si O Si Si O Si O O O O Si O Si Si O O O O O O Si O O Hf O O Hf Hf Hf Hf O Hf O O Hf O Hf Hf Hf Hf O Hf O O O Hf O O Hf Hf O O O O O O O O O O O Hf Hf O O O O O Hf O Hf Hf O Hf Hf O O O Hf O O O O O O O Hf O O O O O O O Sr O O Sr Sr O O O Sr Sr Te O O Te O O O Sr", "tags": "011100111010010010100100011001100000111000110001110100000111101111111011211212222112122221111221122112222122121211212221211211122221121111121211111111111111111111", "positions_angstrom": [[3.092, 1.121, 7.419], [4.335, 8.349, 12.662], [5.245, 6.311, 9.628], [5.486, 7.921, 9.986], [2.183, 6.984, 5.628], [3.866, 6.94, 7.669], [1.909, 2.45, 9.147], [10.361, 6.584, 10.549], [3.352, 9.471, 11.903], [9.058, 6.115, 8.337], [3.529, 10.022, 10.372], [5.565, 9.463, 7.261], [1.804, 0.98, 8.385], [0.518, 4.583, 8.89], [3.583, 2.873, 5.605], [0.832, 9.074, 6.266], [7.798, 4.253, 10.264], [8.568, 6.41, 6.827], [2.165, 10.378, 9.534], [7.041, 9.083, 7.822], [3.903, 4.361, 7.902], [2.283, 6.93, 15.15], [1.005, 6.893, 7.94], [4.42, 4.039, 6.388], [9.868, 6.897, 5.937], [2.482, 4.753, 13.925], [5.796, 1.743, 10.998], [9.535, 0.22, 5.258], [8.294, 2.97, 7.888], [7.32, 3.456, 13.492], [4.182, 8.763, 9.578], [8.001, 0.454, 5.791], [0.483, 0.132, 5.993], [3.167, 1.306, 5.814], [6.786, 10.088, 5.053], [8.024, 4.979, 6.204], [0.141, 2.468, 11.438], [5.58, 7.883, 11.605], [8.892, 3.956, 13.514], [7.524, 7.674, 7.069], [7.779, 2.079, 5.612], [0.487, 0.898, 7.44], [6.826, 8.642, 9.381], [9.563, 2.221, 10.208], [7.997, 10.326, 7.32], [5.934, 3.531, 6.595], [3.774, 6.914, 6.024], [8.156, 2.906, 9.542], [1.739, 3.953, 9.708], [3.397, 6.997, 12.714], [7.532, 3.424, 6.536], [9.737, 2.813, 12.754], [3.947, 5.738, 8.775], [5.308, 9.598, 5.664], [4.627, 8.132, 5.312], [0.841, 7.464, 6.416], [4.285, 0.281, 5.246], [6.96, 1.777, 9.858], [4.601, 0.73, 10.482], [5.108, 2.219, 14.429], [6.572, 1.95, 13.843], [4.343, 5.45, 5.56], [0.002, 6.109, 9.001], [2.211, 6.312, 13.581], [7.492, 1.096, 14.871], [0.773, 6.676, 12.976], [1.229, 3.7, 11.25], [2.846, 5.189, 9.871], [6.58, 1.141, 12.364], [1.712, 0.873, 5.182], [9.872, 6.699, 12.137], [5.053, 3.093, 11.439], [3.718, 3.152, 21.94], [8.523, 4.91, 16.592], [3.604, 2.74, 18.025], [8.919, 8.399, 23.895], [1.265, 8.629, 18.588], [10.215, 3.148, 23.523], [2.304, 8.4, 22.422], [4.967, 3.148, 23.524], [6.439, 10.148, 22.132], [7.967, 3.177, 19.688], [0.4, 0.197, 18.949], [8.968, 6.647, 21.937], [9.172, 10.104, 19.814], [8.918, 1.401, 23.894], [10.215, 6.647, 23.522], [10.217, 10.147, 23.524], [7.552, 1.398, 22.419], [8.747, 6.57, 19.712], [2.464, 4.773, 20.211], [4.257, 3.331, 19.857], [7.738, 6.45, 15.492], [8.967, 10.147, 21.937], [3.67, 8.401, 23.898], [6.052, 6.452, 16.62], [1.841, 6.668, 18.496], [3.669, 4.905, 23.899], [2.303, 4.901, 22.423], [3.668, 6.587, 19.652], [4.76, 5.636, 15.141], [0.86, 4.898, 23.945], [3.669, 1.401, 23.897], [8.919, 4.9, 23.895], [1.19, 6.65, 22.134], [10.134, 8.2, 19.616], [8.969, 3.148, 21.936], [6.112, 8.397, 23.943], [8.133, 1.293, 20.338], [6.441, 3.148, 22.134], [7.288, 6.874, 18.284], [4.967, 10.147, 23.524], [1.998, 1.476, 18.24], [7.742, 8.508, 20.272], [6.111, 1.398, 23.945], [9.752, 5.832, 17.88], [1.19, 3.148, 22.135], [1.19, 10.15, 22.135], [7.554, 4.898, 22.419], [5.498, 0.111, 18.788], [2.302, 1.4, 22.423], [6.603, 8.926, 18.477], [6.094, 8.505, 16.625], [7.552, 8.399, 22.42], [3.966, 9.993, 19.835], [7.55, 5.016, 20.343], [4.949, 8.186, 19.571], [3.718, 10.149, 21.939], [4.966, 6.647, 23.523], [6.439, 6.648, 22.132], [3.719, 6.651, 21.939], [6.074, 2.742, 19.368], [6.607, 4.518, 16.907], [0.861, 8.398, 23.947], [8.991, 5.379, 12.691], [2.87, 1.387, 20.175], [0.852, 4.87, 18.889], [10.146, 10.196, 14.538], [0.801, 3.042, 18.112], [0.861, 1.398, 23.947], [2.813, 9.996, 18.18], [6.111, 4.897, 23.945], [2.498, 8.452, 20.291], [8.23, 10.101, 18.055], [9.381, 10.387, 12.183], [9.4, 3.968, 15.048], [10.06, 4.978, 20.239], [9.432, 1.325, 16.461], [5.788, 2.1, 16.981], [0.929, 1.154, 11.856], [1.49, 0.984, 16.194], [4.939, 5.141, 19.786], [3.161, 2.616, 12.953], [6.328, 5.136, 11.785], [1.348, 9.824, 15.232], [5.052, 8.817, 13.961], [0.684, 8.818, 16.651], [3.146, 5.432, 16.039], [9.034, 8.027, 12.407], [8.554, 3.125, 17.821], [4.108, 6.388, 17.498], [7.34, 8.843, 14.608]]}, "structure_after_r2SCAN": {"cell_angstrom": [10.5, 10.5, 29.0], "elements": "O Si O Si O O O O O O Si O Si O O O O Si O Si O O O Si O O Si O O O O Si Si Si O O Si O Si O O O O O O O Si Si Si O Si O Si Si O Si O O O O Si O Si Si O O O O O O Si O O Hf O O Hf Hf Hf Hf O Hf O O Hf O Hf Hf Hf Hf O Hf O O O Hf O O Hf Hf O O O O O O O O O O O Hf Hf O O O O O Hf O Hf Hf O Hf Hf O O O Hf O O O O O O O Hf O O O O O O O Sr O O Sr Sr O O O Sr Sr Te O O Te O O O Sr", "tags": "011100111010010010100100011001100000111000110001110100000111101111111011211212222112122221111221122112222122121211212221211211122221121111121211111111111111111111", "positions_angstrom": [[3.092, 1.121, 7.419], [4.277, 8.38, 12.622], [5.244, 6.32, 9.611], [5.472, 7.932, 9.977], [2.183, 6.984, 5.628], [3.866, 6.94, 7.669], [1.923, 2.441, 9.144], [10.368, 6.558, 10.515], [3.336, 9.523, 11.851], [9.058, 6.115, 8.337], [3.505, 10.025, 10.318], [5.565, 9.463, 7.261], [1.804, 0.98, 8.385], [0.525, 4.565, 8.827], [3.583, 2.873, 5.605], [0.832, 9.074, 6.266], [7.718, 4.251, 10.257], [8.568, 6.41, 6.827], [2.124, 10.341, 9.493], [7.041, 9.083, 7.822], [3.903, 4.361, 7.902], [2.201, 6.961, 15.043], [1.005, 6.893, 7.94], [4.42, 4.039, 6.388], [9.868, 6.897, 5.937], [2.332, 4.796, 13.748], [5.71, 1.78, 10.903], [9.535, 0.22, 5.258], [8.294, 2.97, 7.888], [7.245, 3.473, 13.377], [4.172, 8.763, 9.541], [8.001, 0.454, 5.791], [0.483, 0.132, 5.993], [3.167, 1.306, 5.814], [6.786, 10.088, 5.053], [8.024, 4.979, 6.204], [0.076, 2.46, 11.394], [5.539, 7.895, 11.588], [8.82, 3.964, 13.427], [7.524, 7.674, 7.069], [7.779, 2.079, 5.612], [0.487, 0.898, 7.44], [6.822, 8.652, 9.38], [9.494, 2.213, 10.17], [7.997, 10.326, 7.32], [5.934, 3.531, 6.595], [3.774, 6.914, 6.024], [8.097, 2.916, 9.529], [1.724, 3.948, 9.687], [3.306, 7.055, 12.62], [7.532, 3.424, 6.536], [9.667, 2.81, 12.693], [3.947, 5.738, 8.775], [5.308, 9.598, 5.664], [4.627, 8.132, 5.312], [0.841, 7.464, 6.416], [4.285, 0.281, 5.246], [6.891, 1.793, 9.778], [4.543, 0.758, 10.356], [5.002, 2.278, 14.283], [6.472, 1.989, 13.73], [4.343, 5.45, 5.56], [0.008, 6.088, 8.98], [2.109, 6.368, 13.479], [7.356, 1.144, 14.782], [0.671, 6.802, 12.926], [1.164, 3.693, 11.204], [2.831, 5.188, 9.856], [6.49, 1.168, 12.26], [1.712, 0.873, 5.182], [9.793, 6.72, 12.067], [4.956, 3.123, 11.338], [3.535, 3.218, 21.736], [8.351, 4.93, 16.458], [3.4, 2.811, 17.792], [8.736, 8.464, 23.691], [1.084, 8.671, 18.38], [10.032, 3.213, 23.319], [2.121, 8.465, 22.218], [4.784, 3.213, 23.321], [6.256, 10.213, 21.929], [7.708, 3.213, 19.506], [0.196, 0.276, 18.715], [8.785, 6.712, 21.733], [8.987, 10.165, 19.615], [8.735, 1.466, 23.691], [10.032, 6.712, 23.319], [10.034, 10.212, 23.32], [7.37, 1.463, 22.215], [8.589, 6.632, 19.532], [2.285, 4.828, 20.0], [4.024, 3.396, 19.655], [7.583, 6.441, 15.293], [8.784, 10.212, 21.734], [3.487, 8.466, 23.694], [5.904, 6.492, 16.433], [1.679, 6.721, 18.274], [3.486, 4.97, 23.695], [2.12, 4.966, 22.219], [3.501, 6.643, 19.479], [4.626, 5.609, 14.972], [0.677, 4.963, 23.741], [3.486, 1.466, 23.694], [8.736, 4.965, 23.692], [1.007, 6.715, 21.93], [9.957, 8.278, 19.412], [8.786, 3.214, 21.733], [5.929, 8.462, 23.739], [7.915, 1.336, 20.134], [6.258, 3.213, 21.93], [7.117, 6.921, 18.099], [4.784, 10.212, 23.32], [1.803, 1.532, 18.022], [7.565, 8.571, 20.072], [5.928, 1.463, 23.742], [9.571, 5.883, 17.709], [1.007, 3.214, 21.932], [1.007, 10.215, 21.931], [7.371, 4.963, 22.216], [5.293, 0.153, 18.568], [2.119, 1.465, 22.219], [6.416, 8.971, 18.299], [5.941, 8.533, 16.448], [7.37, 8.464, 22.216], [3.765, 10.055, 19.627], [7.399, 5.071, 20.133], [4.761, 8.249, 19.393], [3.535, 10.214, 21.735], [4.783, 6.712, 23.319], [6.256, 6.713, 21.928], [3.536, 6.716, 21.735], [5.827, 2.77, 19.189], [6.437, 4.565, 16.781], [0.678, 8.464, 23.743], [8.952, 5.385, 12.619], [2.678, 1.458, 19.946], [0.675, 4.924, 18.692], [9.93, 10.207, 14.341], [0.6, 3.092, 17.905], [0.678, 1.463, 23.743], [2.61, 10.053, 17.965], [5.928, 4.962, 23.741], [2.301, 8.52, 20.082], [8.035, 10.151, 17.858], [9.225, 10.39, 11.982], [9.29, 3.963, 14.965], [9.952, 5.114, 20.082], [9.276, 1.361, 16.349], [5.612, 2.11, 16.826], [0.847, 1.133, 11.788], [1.312, 1.006, 15.95], [4.756, 5.193, 19.629], [3.054, 2.632, 12.9], [6.226, 5.155, 11.804], [1.13, 9.844, 15.019], [4.984, 8.872, 13.91], [0.449, 8.86, 16.436], [3.029, 5.447, 15.912], [8.91, 8.029, 12.249], [8.351, 3.145, 17.667], [3.969, 6.41, 17.326], [7.314, 8.9, 14.543]]}, "run_times": ["melt and quench of 2 cells with the learned potential PET-MAD, 64 runs (162 atoms): 2,706 to 5,179 s each on 4 vCPUs (AMD EPYC, Intel Xeon).", "r²SCAN relaxation, 128 runs (162 atoms): 121 to 1,333 s each on 16 vCPUs (AMD EPYC, Intel Xeon).", "HSE06 single point, 4 runs (162 atoms): 609 to 1,243 s each on 16 vCPUs (AMD EPYC, Intel Xeon)."]}